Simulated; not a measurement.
{"molecule": "Si(vinyl)4", "what": "How tetravinylsilane ionises, takes up an electron and breaks into ions, in the gas", "formula": "C8H12Si", "ligands": {"vinyl": "vinyl"}, "about": "Each species is calculated as one molecule in vacuum, in its lowest form found. Molecules are chosen to fill series, and some have never been made.", "series": ["The ions of M(vinyl)4, in the gas", "The ions of SiX4, in the gas", "The ions of SiH₄₋ₙ(vinyl)ₙ, in the gas", "The ions of SiMe₄₋ₙ(vinyl)ₙ, in the gas", "The ions of Si(vinyl)ₙ, in the gas", "The ions of Si(vinyl)₄₋ₙFₙ, in the gas", "The ions of Si(vinyl)₄₋ₙClₙ, in the gas", "Ions by the loss of vinyl from M(vinyl)4, in the gas", "Ions by the loss of X from SiX4, in the gas", "Ions by the loss of vinyl from Si(vinyl)ₙ, in the gas"], "method": {"program": "PySCF 2.15.1, with density fitting. Our own code converges most of its orbitals, by direct minimisation, moves the atoms, and does some of its sums in a faster order.", "structures": "Relaxed in ωB97X-D3(BJ) and def2-TZVP (def2-SVP on C and H past 12 atoms), with core potentials beyond Kr, and with diffuse s and p functions for an anion. Differences of its forces gave the harmonic vibrations. Hirshfeld's charges and spins rest on spherical, spin-restricted Hartree–Fock atoms in their ground configurations, with fractional fillings.", "search": "A neutral's shapes, conformers and spins were searched with the learned potential OrbMol-v2, and then with DFT. Each ion was relaxed in its likely spins, first in def2-SVP, from the neutral's structure, from forms that the potential proposed and, with up to 8 atoms, from stretched and bent ones. It's the lowest form that any start reached, even if its bonds changed. Other isomers weren't searched for, and may lie lower.", "energies": "Differences of single points on those structures, with all electrons and scalar relativity (X2C), in x2c-TZVPPall with diffuse s, p and d functions (on H, x2c-TZVPall with a diffuse s). Each electronic state is the lowest found in ωB97X-D3(BJ), and the other methods start from it. Open shells are unrestricted, and so is a singlet where that was found to lower it. The main method is ωB97M-V, whose VV10 term is added after convergence, and B2GP-PLYP is a double hybrid. Each species has the spin that is lowest in ωB97M-V, unless all three other functionals put another lower. PBE0, and r²SCAN more so, tend to spread a hole or an extra electron too widely, which makes such ions too stable. An anion counts only if it holds its electron, in ωB97M-V and at its own structure, since the energy of one that doesn't depends on the basis.", "CCSD(T)": "On BHandHLYP's determinant of the same state, in x2c-QZVPPall with diffuse s to f functions (on H, x2c-TZVPPall with diffuse s and p). The empty orbitals are cut to the natural ones with fillings over about 10⁻⁴, and MP2 adds the rest. The valence is correlated, with the outer core of groups 1 to 12 and the filled d shell of groups 13 and 14. It isn't extrapolated to a complete basis.", "shared_terms": "Every method's value includes the same spin–orbit shift, from two-component X2C with Boettger's screening, in a split-valence basis, with 30% exact and 70% non-collinear Slater exchange, whose spin part is scaled where a transition metal's spin would otherwise change. In tests that scaling itself lowered a state by up to 0.14 eV (2% of an ionisation energy), and which states had it isn't recorded. The shift can also miss much of a degenerate level's lowering, which matters most in small radicals of heavy metals. Adiabatic values and thresholds are for 0 K, with the same unscaled zero-point energies. Vertical ones have none. An affinity is positive where the anion lies below the neutral.", "neutrals_whose_search_was_refined_in_PBE0-D3(BJ)_in_dft": ["Si(vinyl)4", "Si(vinyl)3", "C2H3"]}, "checks_against_measurements": ["On 58 measured vertical ionisation energies of main-group molecules (all closed-shell, and mostly halides, hydrides and organics), ωB97M-V is off by a mean of 0.14 eV (1.3%), which passes the limit of 3% that was set beforehand, as do its trends. It had no case like this one, so this counts as unchecked.", "On 34 measured adiabatic ionisation energies of main-group molecules (mostly small hydrides, halides and alkyls, and none of Ga, In, Sn or Zn), ωB97M-V is off by a mean of 0.16 eV (1.6%), which passes the limit of 3% that was set beforehand, as do its trends. It had no case like this one, so this counts as unchecked.", "On 16 measured thresholds of dissociative ionisation (of halomethanes, three hydrides and three carbonyls), ωB97M-V is off by a mean of 0.25 eV (2.1%), which passes the limit of 3% that was set beforehand, as do its trends. It had no case like this one, so this counts as unchecked.", "Vertical affinities and the other thresholds have no check of their own."], "check_of_the_search": "120 of these molecules, of up to 25 atoms, were drawn at random and calculated again from other starts, with twice the search. Of 63 main-group ones, 59 kept their ionisation energies and adiabatic affinity within 0.05 eV (about 0.5% of an ionisation energy), and in 1 a value changed by over 0.2 eV or only one search found the ion. Of 57 with a transition metal, 54 kept their ionisation energies and adiabatic affinity within 0.05 eV (about 0.5% of an ionisation energy), and in none a value changed by over 0.2 eV or only one search found the ion.", "check_in_a_second_code": "Psi4 1.11 repeated ωB97M-V's single points for 56 small molecules drawn at random, from its own first guess and with no search for the electronic state. Of 99 adiabatic ionisation energies and affinities, 88 agree within 0.02 eV (about 0.2% of an ionisation energy, or 1% of an affinity), and 9 differ by over 0.1 eV. In 8 of those Psi4's total energies are the higher, as they would be if it stopped in a higher state. The median difference is 0.3 meV. ", "ionisation": {"vertical_ionisation_energy": {"eV": {"ωB97M-V": 9.65, "PBE0-D3(BJ)": 9.2, "r²SCAN-D4": 8.94, "B2GP-PLYP-D3(BJ)": 9.71, "CCSD(T)": 9.85}, "agreement": "They agree on its sign, and span 0.91 eV (9% of ωB97M-V's).", "of_which_eV": {"spin–orbit": 0.0}}, "adiabatic_ionisation_energy": {"the_ion_is": "rearranged", "eV": {"ωB97M-V": 7.55, "PBE0-D3(BJ)": 7.23, "r²SCAN-D4": 7.16, "B2GP-PLYP-D3(BJ)": 7.6, "CCSD(T)": 7.78}, "agreement": "They agree on its sign, and span 0.62 eV (8% of ωB97M-V's).", "of_which_eV": {"zero-point": 0.03, "spin–orbit": 0.0}}, "the_ion's_relaxation_from_the_neutral's_structure_in_ωB97M-V_eV": -2.13, "the_orbital_that_is_emptied_in_ωB97M-V": {"percent_on": {"C 2p": 90}, "rms_radius_Å": 2.3, "without_that_electron_it_is_a": "doublet"}, "notes": ["Si(vinyl)4⁺ has 1 stretched or broken Si–C bond (2.93 Å), 1 new Si–C contact at a bonding distance (1.84 Å) and 1 new C–C contact at a bonding distance (1.42 Å).", "A spectrum is unlikely to show the adiabatic value, since that form is so unlike the neutral, and a barrier may lie between them.", "In the search's def2-SVP, the lowest form with the neutral's bonds is a doublet 1.3 eV higher, which may not be a minimum."]}, "attachment": {"notes": ["At the neutral's structure, Si(vinyl)4⁻ isn't bound in these calculations, so no vertical affinity is given.", "The lowest form found of Si(vinyl)4⁻ doesn't hold its electron in ωB97M-V."]}, "breaking": {"a_threshold_is": "The least energy that an electron has to bring, for two parts at rest in their lowest forms. An ion can appear later than that, since no barrier or rate of breaking is calculated, and attachment happens only at the molecule's resonances, which aren't calculated either. A negative threshold means that the step gives out energy. To break a bond into neutrals or an ion pair, an electron usually has to excite the molecule first, which can take several eV more than the energy given. Only the breaks that are listed were calculated, and another, such as one within a ligand or the loss of H2 or HX, may need less.", "breaks": [{"parts": [{"species": "Si(vinyl)3", "name": "trivinylsilicon", "spins": {"Si(vinyl)3": "doublet", "Si(vinyl)3⁺": "singlet", "Si(vinyl)3⁻": "singlet"}, "in_ωB97M-V_eV": {"adiabatic ionisation energy": 5.92, "adiabatic electron affinity": 1.35}}, {"species": "C2H3", "name": "vinyl radical", "spins": {"C2H3": "doublet", "C2H3⁺": "singlet", "C2H3⁻": "singlet"}, "in_ωB97M-V_eV": {"adiabatic ionisation energy": 8.45, "adiabatic electron affinity": 0.7}}], "thresholds": [{"bond dissociation energy at 0 K": "Si(vinyl)4 → Si(vinyl)3 + C2H3", "eV": {"ωB97M-V": 4.16, "PBE0-D3(BJ)": 3.87, "r²SCAN-D4": 3.62, "B2GP-PLYP-D3(BJ)": 4.11, "CCSD(T)": 4.13}, "agreement": "They agree on its sign, and span 0.54 eV (13% of ωB97M-V's).", "of_which_eV": {"zero-point": -0.2, "spin–orbit": 0.0}}, {"dissociative ionisation": "e⁻ + Si(vinyl)4 → Si(vinyl)3⁺ + C2H3 + 2 e⁻", "eV": {"ωB97M-V": 10.08, "PBE0-D3(BJ)": 9.99, "r²SCAN-D4": 9.85, "B2GP-PLYP-D3(BJ)": 10.03, "CCSD(T)": 10.2}, "agreement": "They agree on its sign, and span 0.35 eV (3% of ωB97M-V's).", "of_which_eV": {"zero-point": -0.15, "spin–orbit": 0.0}, "dissociation_energy_of_Si(vinyl)4⁺_into_these_in_ωB97M-V_eV": 2.53}, {"dissociative ionisation": "e⁻ + Si(vinyl)4 → Si(vinyl)3 + C2H3⁺ + 2 e⁻", "eV": {"ωB97M-V": 12.61, "PBE0-D3(BJ)": 12.57, "r²SCAN-D4": 12.38, "B2GP-PLYP-D3(BJ)": 12.69, "CCSD(T)": 12.75}, "agreement": "They agree on its sign, and span 0.37 eV (3% of ωB97M-V's).", "of_which_eV": {"zero-point": -0.25, "spin–orbit": 0.0}, "dissociation_energy_of_Si(vinyl)4⁺_into_these_in_ωB97M-V_eV": 5.06}, {"dissociative attachment": "e⁻ + Si(vinyl)4 → Si(vinyl)3⁻ + C2H3", "eV": {"ωB97M-V": 2.81, "PBE0-D3(BJ)": 2.7, "r²SCAN-D4": 2.49, "B2GP-PLYP-D3(BJ)": 2.84, "CCSD(T)": 2.77}, "agreement": "They agree on its sign, and span 0.35 eV (12% of ωB97M-V's).", "of_which_eV": {"zero-point": -0.26, "spin–orbit": 0.0}}, {"dissociative attachment": "e⁻ + Si(vinyl)4 → Si(vinyl)3 + C2H3⁻", "eV": {"ωB97M-V": 3.46, "PBE0-D3(BJ)": 3.35, "r²SCAN-D4": 3.16, "B2GP-PLYP-D3(BJ)": 3.51, "CCSD(T)": 3.46}, "agreement": "They agree on its sign, and span 0.35 eV (10% of ωB97M-V's).", "of_which_eV": {"zero-point": -0.22, "spin–orbit": 0.0}}, {"ion pair": "e⁻ + Si(vinyl)4 → Si(vinyl)3⁺ + C2H3⁻ + e⁻", "eV": {"ωB97M-V": 9.38, "PBE0-D3(BJ)": 9.47, "r²SCAN-D4": 9.39, "B2GP-PLYP-D3(BJ)": 9.43, "CCSD(T)": 9.53}, "agreement": "They agree on its sign, and span 0.15 eV (2% of ωB97M-V's).", "of_which_eV": {"zero-point": -0.17, "spin–orbit": 0.0}}]}], "notes": ["In ωB97M-V the lowest dissociative ionisation here is e⁻ + Si(vinyl)4 → Si(vinyl)3⁺ + C2H3 + 2 e⁻, at 10.08 eV. It's the lowest in the other methods too.", "In ωB97M-V the lowest dissociative attachment here is e⁻ + Si(vinyl)4 → Si(vinyl)3⁻ + C2H3, at 2.81 eV. It's the lowest in the other methods too."]}, "structures": [{"species": "Si(vinyl)4", "spin": "singlet", "in_ωB97X-D3(BJ)": {"parts": [{"part": "Si", "count": 1, "Hirshfeld_charge_e": 0.38}, {"part": "vinyl", "count": 4, "distances_Å": {"Si–C": 1.865}, "Hirshfeld_charge_e": -0.09}], "angles_degrees": {"C–Si–C": [109, 110]}, "zero_point_energy_eV": 4.697, "atoms_Å": "Si 0.000 0.000 0.000; C -2.277 1.319 1.034; C -1.065 0.816 1.296; H -2.704 1.280 0.024; H -2.897 1.792 1.806; H -0.689 0.884 2.326; C 2.492 1.026 -0.872; C 1.754 0.613 0.166; H 3.527 1.371 -0.757; H 2.091 1.035 -1.893; H 2.216 0.625 1.163; C -1.242 -0.481 -2.492; C -0.644 0.416 -1.699; H -1.631 -0.222 -3.484; H -1.371 -1.524 -2.177; H -0.549 1.448 -2.064; C -0.919 -2.463 1.047; C -0.034 -1.848 0.253; H -1.679 -1.896 1.599; H -0.930 -3.552 1.183; H 0.705 -2.465 -0.276"}}, {"species": "Si(vinyl)4⁺", "spin": "doublet", "⟨S²⟩_in_ωB97M-V": 0.78, "starts_relaxed": {"by the learned potential": 38, "by DFT": 4}, "in_ωB97X-D3(BJ)": {"parts": [{"part": "Si", "count": 1, "Hirshfeld_charge_e": 0.51, "Hirshfeld_spin": 0.16}, {"part": "vinyl", "count": 2, "distances_Å": {"Si–C": 1.812}, "Hirshfeld_charge_e": 0.08, "Hirshfeld_spin": 0.03}, {"part": "vinyl", "count": 1, "distances_Å": {"Si–C": 2.931}, "Hirshfeld_charge_e": 0.22, "Hirshfeld_spin": 0.4}, {"part": "vinyl", "count": 1, "distances_Å": {"Si–C": 2.156}, "Hirshfeld_charge_e": 0.1, "Hirshfeld_spin": 0.37}], "angles_degrees": {"C–Si–C": [27, 87, 110, 114, 120, 125]}, "zero_point_energy_eV": 4.727, "atoms_Å": "Si 0.000 0.000 0.000; C -1.123 2.324 0.935; C -0.263 1.328 1.205; H -1.660 2.394 -0.018; H -1.335 3.115 1.663; H 0.238 1.296 2.179; C 3.857 0.995 -0.036; C 2.866 0.254 0.561; H 4.485 1.673 0.548; H 4.053 0.918 -1.110; H 2.708 0.356 1.642; C -0.924 -1.016 -2.394; C -0.757 0.090 -1.649; H -1.390 -0.976 -3.385; H -0.611 -2.009 -2.052; H -1.098 1.055 -2.040; C 0.969 -1.487 0.485; C 2.047 -0.658 -0.148; H 0.745 -2.420 -0.042; H 1.068 -1.618 1.569; H 2.255 -0.818 -1.212"}}], "run_times": ["ωB97X-D3(BJ) relaxations of a neutral species, with its vibrations, and its single points in four functionals and with spin–orbit coupling, and its ions at that structure, its Hartree–Fock orbitals and its dipole in small fields, in PySCF, 2 runs (16 to 21 atoms): 550 to 995 s each on 8 vCPUs (AMD EPYC, Intel Xeon).", "CCSD(T) in a quadruple-zeta basis, in PySCF, 3 runs (21 atoms): 831 to 9,501 s each on 32 vCPUs (AMD EPYC, Intel Xeon).", "search over the ions' shapes, conformers and spins, with the learned potential OrbMol-v2, 3 runs (5 to 21 atoms): 47 to 193 s each on 4 vCPUs (AMD EPYC).", "ωB97X-D3(BJ) relaxations of a cation, with its vibrations, and its single points in four functionals and with spin–orbit coupling, in PySCF, 2 runs (16 to 21 atoms): 450 to 989 s each on 8 vCPUs (AMD EPYC).", "ωB97X-D3(BJ) relaxations of an anion, in PySCF (21 atoms): 1,471 s on 8 vCPUs (AMD EPYC).", "CCSD(T) in a quadruple-zeta basis, in PySCF, 6 runs (16 atoms): 280 to 1,981 s each on 16 vCPUs (AMD EPYC, Intel Xeon).", "ωB97X-D3(BJ) relaxations of an anion, with its vibrations, and its single points in four functionals and with spin–orbit coupling, in PySCF (16 atoms): 593 s on 8 vCPUs (AMD EPYC).", "ωB97X-D3(BJ) relaxations of a neutral species, with its vibrations, and its single points in four functionals and with spin–orbit coupling, and its ions at that structure, its Hartree–Fock orbitals and its dipole in small fields, in PySCF (5 atoms): 86 s on 4 vCPUs (AMD EPYC).", "CCSD(T) in a quadruple-zeta basis, in PySCF, 3 runs (5 atoms): 15 to 20 s each on 4 vCPUs (AMD EPYC).", "ωB97X-D3(BJ) relaxations of a cation, with its vibrations, and its single points in four functionals and with spin–orbit coupling, in PySCF (5 atoms): 48 s on 4 vCPUs (AMD EPYC).", "ωB97X-D3(BJ) relaxations of an anion, with its vibrations, and its single points in four functionals and with spin–orbit coupling, in PySCF (5 atoms): 56 s on 4 vCPUs (AMD EPYC)."]}